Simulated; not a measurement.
{"formula": "Ba4Pt2Ga3", "space_group": "C2/m", "property": "orbital make-up of the electronic states", "method": {"name": "r²SCAN, with Löwdin's projections of the states", "program": "our DFT code", "known_error": "In our tests on 61 crystals, our DFT code and VASP agreed within 0.05 eV on a centre and 1 point on a share nine times in ten, but another choice of orbitals often changes a share by 10 to 60% of itself, and typically moves a centre by 0.1 eV, or by 0.3 for an early metal's d and 0.7 for a metal's p."}, "notes": ["Our DFT code projects the states on free atoms' orbitals, made orthogonal by Löwdin's method, and our own script averages over energy, so counts and shares are approximate.", "A shell's centre is the mean energy of the middle 80% of its filled states, over all its element's atoms, and its marks are the means around their 10% and 90% points. Its count includes its share of the bonds, so a formally empty shell has one too.", "Energies are from the Fermi level, and states are counted down to −12 eV, or −17 for Ba 5p, Ga 4s and Ga 4p. A shell may have gaps between its marks, so its centre is a mean and needn't be a level. Weight in a distant band can pull a mark far out, and the centre too.", "Densities of states are of both spins, and are converged to about 5%, except beside narrow peaks and in dips. Those at the Fermi level are averaged over about 0.1 eV, so beside a steep edge they take in its tail.", "The rest of the states lies in shells that aren't named, such as most elements' outer s, or in no orbital, as between the atoms. Most metals' empty p shells aren't projected on, so their neighbours' counts and shares take in part of that weight.", "The empty d shell of Ba is projected on for the shares, and not for the counts.", "The d shell of Ba is wide enough to take in part of the neighbours' states, so its weight at the Fermi level can be too high.", "These states are calculated without spin–orbit coupling, which would split Ba 5p and Pt 5d."], "values": {"filled_shells": {"Ba 5p": {"electrons_per_atom": 6.0, "centre_eV": -14.19, "lower_mark_eV": -14.7, "upper_mark_eV": -13.8}, "Pt 5d": {"electrons_per_atom": 9.2, "centre_eV": -3.25, "lower_mark_eV": -4.6, "upper_mark_eV": -2.1}, "Ga 4s": {"electrons_per_atom": 1.5, "centre_eV": -6.07, "lower_mark_eV": -8.5, "upper_mark_eV": -1.8}, "Ga 4p": {"electrons_per_atom": 2.6, "centre_eV": -2.34, "lower_mark_eV": -7.3, "upper_mark_eV": -0.3}}, "states_at_the_fermi_level_per_eV_per_atom": 0.55, "mean_states_per_eV_per_atom_in_ranges_from_the_fermi_level": {"−1.5 to 0 eV": 0.57, "−0.3 to 0 eV": 0.72, "0 to 0.3 eV": 0.6, "0 to 1.5 eV": 0.75}, "shares_at_the_fermi_level_percent": {"Ba 5d": 50, "Ga 4p": 28, "Pt 5d": 9, "Ga 4s": 2, "the rest": 11}, "states_at_the_fermi_level_per_eV_per_atom_of_its_element": {"Ba 5d": 0.62, "Pt 5d": 0.22, "Ga 4s": 0.031, "Ga 4p": 0.46}}, "structure": {"cell": {"a": 17.328, "b": 4.188, "c": 7.88, "beta": 108.68}, "sites": [["Ba", "4i", 0.2338, 0, 0.1894], ["Ba", "4i", 0.4217, 0, 0.6049], ["Pt", "4i", 0.4163, 0, 0.0468], ["Ga", "2a", 0, 0, 0], ["Ga", "4i", 0.0956, 0, 0.7746]], "relaxed_in": "r²SCAN", "starting_structure": "a calculated one from the Alexandria database"}, "ground_state": {"method": "r²SCAN", "program": "our DFT code", "energy_above_hull_meV_per_atom": 103, "magnetic_order": "none"}, "notes_on_the_results": {"notes": ["Within 1.5 eV of the Fermi level the density of states, per eV and atom and averaged over about 0.1 eV, is highest (0.86) at +1.35 eV. Within 1.5 eV of the Fermi level it is lowest (0.27) at the lower end of that range."]}, "run_times": {"this_property": ["Our DFT code, r²SCAN single point with density of states, 2 runs (9 atoms, 405 k-points, 2,304-point k-mesh for the density of states): 52 to 73 s each on 16 vCPUs (AMD EPYC).", "Of these, the runs added for the analysis of the shells (methods run: r²SCAN) used 14 vCPU-minutes.", "Of these, the runs added for the analysis of the Fermi level (methods run: r²SCAN) used 19 vCPU-minutes.", "A calculation may also rest on runs that weren't added for it."]}}